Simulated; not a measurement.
{"formula": "La6RhZn5", "space_group": "Immm", "property": "electric field gradients and quadrupole couplings", "method": {"name": "r²SCAN", "program": "dft", "known_error": "In our tests on 74 crystals, 83 quadrupole couplings of various elements lay typically 10% from the measured ones, and within 25% four times in five, though small ones can be far off."}, "notes": ["The gradients are for atoms at rest. Vzz is the tensor's principal value of largest size. A coupling is the size of eQVzz/h, for the isotope's tabulated quadrupole moment Q (Stone, IAEA, INDC(NDS)-0833, 2021). A site's number counts its element's sites in the structure's order."], "caution": "Some of these results are doubtful; see the notes after them.", "structure": {"cell": {"a": 5.268, "b": 7.443, "c": 15.785}, "sites": [["La", "4g", 0, 0.2376, 0], ["La", "8l", 0, 0.2609, 0.3417], ["Rh", "2b", 0, 0.5, 0.5], ["Zn", "2c", 0.5, 0.5, 0], ["Zn", "4i", 0, 0, 0.1833], ["Zn", "4j", 0.5, 0, 0.3286]], "relaxed_in": "r²SCAN", "starting_structure": "a calculated one from the Alexandria database"}, "values": {"sites": {"La1": {"Vzz_1e21_V_per_m2": 2.97, "asymmetry": 0.51, "Vzz_axis": "along c", "isotope": "139La", "quadrupole_coupling_size_MHz": 14.8, "highest_NQR_line_MHz": 3.08}, "La2": {"Vzz_1e21_V_per_m2": -1.85, "asymmetry": 0.88, "Vzz_axis": "at 19° to its shortest bond (to Rh)", "isotope": "139La", "quadrupole_coupling_size_MHz": 9.21, "highest_NQR_line_MHz": 1.81}, "Rh": {"Vzz_1e21_V_per_m2": 3.9, "asymmetry": 0.71}, "Zn1": {"Vzz_1e21_V_per_m2": 1.71, "asymmetry": 0.85, "isotope": "67Zn", "quadrupole_coupling_size_MHz": 5.06, "highest_NQR_line_MHz": 1.37}, "Zn2": {"Vzz_1e21_V_per_m2": 0.52, "asymmetry": 0.44, "isotope": "67Zn", "quadrupole_coupling_size_MHz": 1.54, "highest_NQR_line_MHz": 0.445}, "Zn3": {"Vzz_1e21_V_per_m2": -0.54, "asymmetry": 0.31, "isotope": "67Zn", "quadrupole_coupling_size_MHz": 1.58, "highest_NQR_line_MHz": 0.466}}}, "ground_state": {"method": "r²SCAN", "program": "dft", "energy_above_hull_meV_per_atom": 22, "magnetic_order": "none"}, "notes_on_the_results": {"notes": ["At Rh, Zn1, Zn2 and Zn3, a coarser mesh of k-points may change the gradient by up to a quarter, or by 0.04 × 10²¹ V/m² where it is small.", "Where the asymmetry is near 1, Vzz's sign and axis say little."]}, "run_times": {"this_property": ["r²SCAN single point with electric field gradients, 2 runs (12 atoms): 14 s (320 k-points) and 23 s (576 k-points) on 16 vCPUs (AMD EPYC)."]}}